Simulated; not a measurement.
{"material": "amorphous Ta₀.₉Sm₀.₁O₂.₄ on monolayer WS₂", "family": "amorphous insulators on monolayer channels", "design": {"channel": "WS2", "host": "Ta", "guest": "Sm", "share": 0.1, "nitrogen": 0}, "what": "one periodic stack of amorphous Ta₀.₉Sm₀.₁O₂.₄ and monolayer WS₂, with two interfaces", "formula": "Sm3Ta27W12H8O76S24", "method": "A stack is periodic, with one perfect trigonal prismatic sheet of 12 formula units between the two faces of a film of the insulator. The film was melted and quenched alone by the learned potential PET-MAD, with every mass set to 25 u, and four hydrogens on each face, which extra anions balance (two H₂O in an oxide). Restraints kept it within 21 Å, the anions apart, and each hydrogen on an anion near its face. That potential, with D3's dispersion, laid the sheet on the film and set the stack's height. Then r²SCAN+rVV10 relaxed its atoms for up to about eight steps at Γ, and r²SCAN at one other k-point lined up the sheet and the film's middle by the potentials at their atoms. The insulator's edges are medians over 6 cells of the glass alone, which PET-MAD quenched and r²SCAN relaxed. They are from PBE0 with 1/ε∞ of exact exchange, in one snapshot of PET-MAD's zero-point and 300 K vibrations. The sheet is cut from the 2H crystal, as r²SCAN+rVV10 relaxes that. Its edges are the free sheet's in HSE06, each moved as spin–orbit coupling moves r²SCAN's. The code is our DFT code, but for the crystal, the spin–orbit shifts and the glass's ε∞, which are VASP's.", "check_against_measurements": {"summary": "This method failed its check, against 20 barriers for holes by photoemission on MoS₂ and WS₂ of one or more layers. A change of insulator was 1.31 eV off (root mean square), where 0.5 was allowed and predicting no change gives 1.28. The values were 1.0 eV off, and the worst, one each of TiO₂ and ZnO, 2.5 eV. Three changes of channel on silica were 0.95 eV off, against 0.57. Six conduction edges by internal photoemission were from 0.4 eV too low to 1.4 eV too high. These figures are from before hydrogen was tethered to the anions in the melt. The channel's gap, which the barrier for electrons subtracts, is unchecked, as are the density, the permittivity and the bonds.", "properties": {}}, "known_limit": "Where our DFT code holds a lanthanide's 4f shell in the core, it uses pslibrary's PAW files with an added f projector. That projector was set by agreement with VASP, so a repeat in VASP isn't wholly independent.", "caveats": ["The barriers rest on the dipoles of the film's faces, which the potential and the assumed amount of hydrogen set, and the standard errors leave that out. The potential feels no long-range field, and nothing keeps a film unpolarised. So a stack's barriers are for the film's middle, between faces whose own can differ by 2 eV. An insulator that is grown on a sheet may meet it quite differently, and its screening of the sheet's gap isn't included.", "A stack has a gap if r²SCAN gives it over 0.3 eV at its one k-point. The others are averaged in, and the mean is unsound if they are the majority.", "The learned potential treated Sm as Y. DFT has Sm with its 4f shell in the core, so the edges leave out any 4f levels.", "By our own rule, a cell is partly crystallised if its cations' strongest Bragg peak is over half a perfect crystal's. Glassy ones have 0.15 to 0.4 of it, and some lie between.", "The hybrid's gaps of these glasses can miss those of real films by about 2 eV either way. Silica's is 9.9 eV against a measured 8.9 (Afanas'ev and Stesmans, 2000).", "The quick quench leaves defects in some films, such as molecules of water, or silicon with under four anions."], "this_stack": {"electron_barrier_ev": 0.514, "hole_barrier_ev": 3.069, "r2scan_gap_at_one_k_point_ev": 2.189}, "mean_of_all_stacks": {"electron_barrier_ev": 0.81, "hole_barrier_ev": 2.774, "percent_with_a_gap": 100.0}, "partly_crystallised": false, "strongest_bragg_peak_of_the_cations": 0.291, "closest_pair_across_without_hydrogen": {"atoms": "S–O", "angstrom": 2.71}, "hydrogens_on_no_anion": 0, "quench_ps": 14.7, "structure_from_learned_potential": {"lattice_angstrom": [[10.97, 0.0, 0.0], [-5.485, 9.5, 0.0], [0.0, 0.0, 24.21]], "sites_fractional": [["W", 0.1505, 0.6525, 0.0633], ["S", 0.8169, 0.3189, 0.9998], ["S", 0.8183, 0.3193, 0.129], ["W", 0.3173, 0.9852, 0.0643], ["S", 0.9823, 0.6512, 0.9999], ["S", 0.985, 0.6521, 0.1286], ["W", 0.1499, 0.1513, 0.0642], ["S", 0.8176, 0.8188, 0.9999], ["S", 0.8167, 0.8183, 0.1288], ["W", 0.3172, 0.4843, 0.0633], ["S", 0.983, 0.1505, 0.0], ["S", 0.9842, 0.1526, 0.1289], ["W", 0.4845, 0.8189, 0.0643], ["S", 0.1503, 0.4848, 0.9991], ["S", 0.15, 0.4855, 0.127], ["W", 0.4837, 0.3183, 0.0646], ["S", 0.15, 0.9841, 0.9999], ["S", 0.1503, 0.9851, 0.1288], ["W", 0.6505, 0.6513, 0.064], ["S", 0.3167, 0.317, 0.9995], ["S", 0.3161, 0.3188, 0.1287], ["W", 0.8168, 0.9853, 0.0646], ["S", 0.484, 0.6523, 0.9992], ["S", 0.4832, 0.6502, 0.1275], ["W", 0.6508, 0.1523, 0.0646], ["S", 0.3194, 0.8199, 0.0], ["S", 0.316, 0.8178, 0.128], ["W", 0.8168, 0.4849, 0.0647], ["S", 0.4839, 0.1518, 1.0], ["S", 0.4833, 0.1513, 0.1291], ["W", 0.9835, 0.818, 0.0644], ["S", 0.6506, 0.4845, 0.9999], ["S", 0.6507, 0.4857, 0.1293], ["W", 0.9828, 0.3172, 0.0638], ["S", 0.6506, 0.9856, 0.9998], ["S", 0.6503, 0.9857, 0.1289], ["O", 0.5252, 0.341, 0.3381], ["Ta", 0.435, 0.6546, 0.7687], ["Ta", 0.2276, 0.4865, 0.3189], ["O", 0.7036, 0.5367, 0.4274], ["Sm", 0.5101, 0.2713, 0.5379], ["Ta", 0.2944, 0.9078, 0.6015], ["Ta", 0.572, 0.2127, 0.7233], ["O", 0.296, 0.103, 0.293], ["Ta", 0.1817, 0.599, 0.6519], ["O", 0.5328, 0.8083, 0.5955], ["O", 0.9924, 0.1491, 0.3649], ["O", 0.397, 0.1099, 0.7651], ["O", 0.837, 0.7117, 0.6182], ["O", 0.2549, 0.4231, 0.3905], ["O", 0.1646, 0.7287, 0.8997], ["Ta", 0.8511, 0.0769, 0.3041], ["O", 0.119, 0.8627, 0.5742], ["O", 0.53, 0.1275, 0.3823], ["O", 0.0143, 0.4677, 0.6159], ["Ta", 0.1343, 0.1863, 0.5745], ["O", 0.5863, 0.801, 0.8153], ["Ta", 0.8718, 0.2684, 0.6254], ["Ta", 0.9362, 0.8464, 0.5651], ["O", 0.7463, 0.7466, 0.3666], ["O", 0.0801, 0.1957, 0.7656], ["O", 0.6244, 0.9138, 0.3936], ["O", 0.0451, 0.4522, 0.3198], ["O", 0.1965, 0.0319, 0.8619], ["O", 0.2769, 0.7319, 0.588], ["Ta", 0.4546, 0.6178, 0.5615], ["O", 0.2305, 0.8089, 0.7877], ["O", 0.364, 0.6748, 0.338], ["O", 0.3287, 0.264, 0.5808], ["O", 0.2024, 0.7862, 0.6753], ["O", 0.1637, 0.2428, 0.6606], ["O", 0.0079, 0.2521, 0.5749], ["Ta", 0.681, 0.0916, 0.4255], ["O", 0.0648, 0.0361, 0.5176], ["O", 0.8152, 0.0694, 0.8235], ["O", 0.7754, 0.1698, 0.3501], ["O", 0.8478, 0.7238, 0.5056], ["Ta", 0.2567, 0.9371, 0.732], ["O", 0.8622, 0.1443, 0.4559], ["O", 0.6254, 0.0733, 0.7415], ["O", 0.0473, 0.5458, 0.7138], ["Ta", 0.6627, 0.9474, 0.5501], ["O", 0.9494, 0.5884, 0.8131], ["O", 0.3263, 0.572, 0.5002], ["O", 0.4396, 0.961, 0.2848], ["O", 0.5159, 0.6164, 0.4144], ["Ta", 0.7178, 0.7171, 0.4485], ["O", 0.9005, 0.1627, 0.6761], ["O", 0.4656, 0.7964, 0.2244], ["O", 0.5535, 0.567, 0.6238], ["Ta", 0.1391, 0.6418, 0.8372], ["O", 0.7033, 0.4158, 0.5823], ["Ta", 0.5651, 0.7431, 0.3444], ["O", 0.8502, 0.5134, 0.262], ["O", 0.0909, 0.2196, 0.8822], ["Ta", 0.153, 0.1311, 0.3231], ["O", 0.5817, 0.9856, 0.489], ["O", 0.2759, 0.5339, 0.2413], ["O", 0.4392, 0.3109, 0.45], ["O", 0.2176, 0.3101, 0.295], ["O", 0.2935, 0.6081, 0.8226], ["O", 0.8261, 0.9427, 0.5626], ["O", 0.4999, 0.4945, 0.5198], ["O", 0.6715, 0.3391, 0.7766], ["O", 0.0322, 0.0141, 0.6229], ["O", 0.1096, 0.9712, 0.7252], ["Ta", 0.4828, 0.1363, 0.3071], ["O", 0.8365, 0.9375, 0.728], ["Sm", 0.7109, 0.5585, 0.3155], ["Ta", 0.8754, 0.4715, 0.7513], ["O", 0.6609, 0.254, 0.4657], ["Ta", 0.3501, 0.4401, 0.4578], ["Ta", 0.8429, 0.3603, 0.2956], ["O", 0.5348, 0.3432, 0.6776], ["O", 0.2924, 0.5709, 0.7074], ["Ta", 0.0186, 0.078, 0.7], ["Ta", 0.0161, 0.1, 0.4448], ["O", 0.9918, 0.0185, 0.2807], ["O", 0.4161, 0.0458, 0.5547], ["O", 0.2957, 0.5157, 0.6089], ["O", 0.0481, 0.4262, 0.8665], ["O", 0.5377, 0.8059, 0.7159], ["Sm", 0.3704, 0.4156, 0.6762], ["O", 0.6187, 0.7644, 0.5049], ["Ta", 0.6844, 0.9444, 0.7625], ["O", 0.5566, 0.615, 0.2914], ["O", 0.8843, 0.2173, 0.2543], ["O", 0.8743, 0.9143, 0.4409], ["Ta", 0.6038, 0.3407, 0.4106], ["O", 0.779, 0.4068, 0.3607], ["O", 0.3887, 0.0312, 0.6673], ["O", 0.8, 0.5644, 0.7069], ["O", 0.6885, 0.9047, 0.2912], ["O", 0.7623, 0.3106, 0.6785], ["O", 0.6458, 0.2423, 0.2659], ["O", 0.177, 0.2782, 0.4869], ["Ta", 0.6971, 0.5199, 0.6402], ["O", 0.4724, 0.514, 0.7571], ["Ta", 0.9856, 0.2356, 0.8215], ["O", 0.914, 0.3274, 0.7776], ["O", 0.7184, 0.1286, 0.584], ["O", 0.1605, 0.0885, 0.3994], ["H", 0.2768, 0.4641, 0.2174], ["H", 0.4447, 0.887, 0.26], ["H", 0.5592, 0.8141, 0.233], ["H", 0.399, 0.6946, 0.2293], ["H", 0.2889, 0.079, 0.8454], ["H", 0.1891, 0.9508, 0.8808], ["H", 0.1257, 0.1532, 0.8819], ["H", 0.102, 0.426, 0.8983]]}, "structure_after_r2scan": {"lattice_angstrom": [[10.97, 0.0, 0.0], [-5.485, 9.5, 0.0], [0.0, 0.0, 24.21]], "sites_fractional": [["W", 0.1425, 0.5902, 0.0601], ["S", 0.809, 0.2567, 0.9954], ["S", 0.8098, 0.2569, 0.1251], ["W", 0.3096, 0.9234, 0.0605], ["S", 0.9757, 0.5899, 0.9955], ["S", 0.9767, 0.5899, 0.1255], ["W", 0.1429, 0.0904, 0.0608], ["S", 0.8095, 0.7563, 0.9961], ["S", 0.8101, 0.7567, 0.1258], ["W", 0.3104, 0.4233, 0.0604], ["S", 0.9762, 0.089, 0.9954], ["S", 0.9762, 0.0905, 0.1256], ["W", 0.4772, 0.7568, 0.0616], ["S", 0.1433, 0.4235, 0.9956], ["S", 0.1418, 0.422, 0.1244], ["W", 0.4762, 0.2566, 0.0609], ["S", 0.143, 0.9239, 0.9962], ["S", 0.1431, 0.9235, 0.1256], ["W", 0.643, 0.5898, 0.061], ["S", 0.3099, 0.2565, 0.9957], ["S", 0.3096, 0.257, 0.1257], ["W", 0.8104, 0.9236, 0.0607], ["S", 0.4772, 0.5908, 0.9961], ["S", 0.4763, 0.5893, 0.126], ["W", 0.6432, 0.0903, 0.0606], ["S", 0.313, 0.7572, 0.9968], ["S", 0.3073, 0.7558, 0.1248], ["W", 0.8099, 0.4236, 0.0606], ["S", 0.4761, 0.09, 0.9958], ["S", 0.4763, 0.0897, 0.1256], ["W", 0.9765, 0.7564, 0.0607], ["S", 0.6428, 0.4234, 0.996], ["S", 0.6433, 0.4232, 0.1258], ["W", 0.9752, 0.2554, 0.06], ["S", 0.643, 0.9229, 0.9961], ["S", 0.645, 0.925, 0.1254], ["O", 0.5146, 0.3496, 0.3408], ["Ta", 0.4644, 0.6984, 0.7688], ["Ta", 0.2217, 0.4959, 0.3221], ["O", 0.6963, 0.5483, 0.4275], ["Sm", 0.5097, 0.2776, 0.5426], ["Ta", 0.2938, 0.9201, 0.6011], ["Ta", 0.602, 0.2571, 0.7305], ["O", 0.2906, 0.1106, 0.295], ["Ta", 0.1941, 0.6224, 0.655], ["O", 0.4936, 0.8199, 0.593], ["O", 0.9865, 0.1574, 0.3651], ["O", 0.4178, 0.1432, 0.7647], ["O", 0.8509, 0.7253, 0.6247], ["O", 0.2569, 0.4271, 0.3926], ["O", 0.1862, 0.7631, 0.9018], ["Ta", 0.8479, 0.0883, 0.3039], ["O", 0.1198, 0.8902, 0.5781], ["O", 0.5262, 0.1399, 0.3834], ["O", 0.0329, 0.4506, 0.6355], ["Ta", 0.1251, 0.2057, 0.5732], ["O", 0.6175, 0.8628, 0.8088], ["Ta", 0.8728, 0.2691, 0.6358], ["Ta", 0.9304, 0.8608, 0.5694], ["O", 0.7308, 0.7581, 0.3722], ["O", 0.1221, 0.2375, 0.7575], ["O", 0.6072, 0.9283, 0.3964], ["O", 0.0385, 0.4569, 0.3279], ["O", 0.1877, 0.0613, 0.8518], ["O", 0.2211, 0.7198, 0.5877], ["Ta", 0.4604, 0.6319, 0.5633], ["O", 0.2562, 0.8438, 0.7876], ["O", 0.3521, 0.6832, 0.3438], ["O", 0.3231, 0.2918, 0.5781], ["O", 0.2969, 0.8337, 0.6781], ["O", 0.1426, 0.2639, 0.6552], ["O", 0.9763, 0.2448, 0.5736], ["Ta", 0.6818, 0.1102, 0.4265], ["O", 0.0423, 0.0436, 0.5207], ["O", 0.8458, 0.1357, 0.8069], ["O", 0.7724, 0.1798, 0.351], ["O", 0.8356, 0.7347, 0.5115], ["Ta", 0.2873, 0.9719, 0.7298], ["O", 0.8657, 0.1651, 0.4541], ["O", 0.6218, 0.0935, 0.7319], ["O", 0.0513, 0.6349, 0.7003], ["Ta", 0.6517, 0.9637, 0.5592], ["O", 0.9823, 0.6341, 0.8126], ["O", 0.3165, 0.5663, 0.5084], ["O", 0.4434, 0.9741, 0.2848], ["O", 0.5036, 0.6295, 0.4199], ["Ta", 0.7022, 0.7225, 0.4544], ["O", 0.8768, 0.148, 0.6884], ["O", 0.4608, 0.8006, 0.2255], ["O", 0.557, 0.5851, 0.6257], ["Ta", 0.1715, 0.6829, 0.8388], ["O", 0.7046, 0.4371, 0.5869], ["Ta", 0.5553, 0.7583, 0.3483], ["O", 0.8571, 0.5277, 0.2645], ["O", 0.1122, 0.2604, 0.8721], ["Ta", 0.1486, 0.1416, 0.324], ["O", 0.6022, 0.0114, 0.4938], ["O", 0.2533, 0.5481, 0.245], ["O", 0.4336, 0.3201, 0.4541], ["O", 0.2127, 0.3209, 0.2961], ["O", 0.3335, 0.6596, 0.8272], ["O", 0.8008, 0.9344, 0.5772], ["O", 0.5206, 0.5252, 0.516], ["O", 0.7142, 0.3686, 0.7852], ["O", 0.0305, 0.0326, 0.6244], ["O", 0.1287, 0.9892, 0.723], ["Ta", 0.4788, 0.1461, 0.308], ["O", 0.8637, 0.9459, 0.7333], ["Sm", 0.7077, 0.5745, 0.3167], ["Ta", 0.9048, 0.5252, 0.7504], ["O", 0.6585, 0.2666, 0.4661], ["Ta", 0.3483, 0.4474, 0.4602], ["Ta", 0.842, 0.3723, 0.2979], ["O", 0.5411, 0.3647, 0.6844], ["O", 0.3014, 0.6017, 0.7162], ["Ta", 0.0329, 0.0881, 0.701], ["Ta", 0.0067, 0.107, 0.4452], ["O", 0.9879, 0.0299, 0.2811], ["O", 0.4159, 0.0417, 0.5498], ["O", 0.308, 0.5426, 0.6163], ["O", 0.0699, 0.464, 0.8603], ["O", 0.5736, 0.8329, 0.7083], ["Sm", 0.3564, 0.4233, 0.6849], ["O", 0.6092, 0.7812, 0.5107], ["Ta", 0.7149, 0.987, 0.7501], ["O", 0.5402, 0.6255, 0.2962], ["O", 0.8819, 0.2322, 0.2554], ["O", 0.8584, 0.9223, 0.4446], ["Ta", 0.5973, 0.3521, 0.4113], ["O", 0.7711, 0.4157, 0.3625], ["O", 0.3631, 0.0684, 0.6573], ["O", 0.7859, 0.5837, 0.7162], ["O", 0.6833, 0.9155, 0.2953], ["O", 0.7772, 0.3449, 0.6806], ["O", 0.6422, 0.2597, 0.2686], ["O", 0.1659, 0.284, 0.488], ["Ta", 0.6993, 0.5412, 0.6447], ["O", 0.4925, 0.5514, 0.7631], ["Ta", 0.0229, 0.2887, 0.8091], ["O", 0.9898, 0.4071, 0.7605], ["O", 0.7021, 0.1374, 0.5968], ["O", 0.1513, 0.0949, 0.4011], ["H", 0.2289, 0.4811, 0.2153], ["H", 0.4479, 0.8997, 0.26], ["H", 0.5499, 0.8048, 0.231], ["H", 0.3854, 0.7017, 0.2309], ["H", 0.2881, 0.0998, 0.8484], ["H", 0.1531, 0.9757, 0.8729], ["H", 0.135, 0.1849, 0.8701], ["H", 0.1059, 0.446, 0.8943]]}, "definitions": "The barrier for holes is the channel's valence edge less the insulator's, and that for electrons is the insulator's conduction edge less the channel's. By our own rule, the glass's valence edge passes over one filled level for every 20 anions, which in oxides usually puts it 0.2 to 0.7 eV under the highest, and with nitrogen can put it further. Its conduction edge passes over up to as many empty levels that are spread over fewer than ten atoms.", "run_times": ["r²SCAN and HSE06 on the channel in our DFT code, 2 runs (3 to 12 atoms): 22 to 28 s each on 16 vCPUs (AMD EPYC, Intel Xeon).", "melt, quench and vibrations of the glass with PET-MAD, 6 runs (102 atoms): 1,715 to 2,418 s each on 4 vCPUs (AMD EPYC).", "r²SCAN relaxation of the glass in our DFT code, 6 runs (102 atoms): 250 to 516 s each on 16 vCPUs (AMD EPYC, Intel Xeon).", "levels of the glass in our DFT code, once with HSE06 and twice with dielectric-dependent PBE0, 6 runs (102 atoms): 305 to 469 s each on 16 vCPUs (AMD EPYC, Intel Xeon).", "melt and quench of the film with PET-MAD, 16 runs (114 atoms): 1,420 to 2,032 s each on 4 vCPUs (AMD EPYC).", "relaxation of the sheet on the film with PET-MAD and D3, 16 runs (150 atoms): 316 to 597 s each on 4 vCPUs (AMD EPYC).", "r²SCAN+rVV10 relaxation of the stack in our DFT code, 16 runs (150 atoms): 61 to 243 s each on 16 vCPUs (AMD EPYC, Intel Xeon)."]}